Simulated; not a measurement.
{"formula": "C16H12F2N2O2", "space_group": "P-1", "property": "electric field gradients and quadrupole couplings", "method": {"name": "r²SCAN+rVV10", "program": "dft", "known_error": "In our tests on 74 crystals, 83 quadrupole couplings of various elements lay typically 10% from the measured ones, and within 25% four times in five, though small ones can be far off."}, "notes": ["The gradients are for atoms at rest. Vzz is the tensor's principal value of largest size. A coupling is the size of eQVzz/h, for the isotope's tabulated quadrupole moment Q (Stone, IAEA, INDC(NDS)-0833, 2021). A site's number counts its element's sites in the structure's order.", "Our tests had no ²H, and no ¹⁴N in a molecule. Where water or a CH₃, NH₃ or NH₄ group turns, a measured coupling is an average, and can be far smaller.", "The remaining notes are on the crystal's structure and ground state.", "In a crystal of molecules, the gap in r²SCAN+rVV10 was typically 35 to 45% narrower than by G₀W₀ in our tests."], "caution": "Some of these results are doubtful; see the notes after them.", "values": {"sites": {"C1": {"Vzz_1e21_V_per_m2": -3.17, "asymmetry": 0.34}, "C2": {"Vzz_1e21_V_per_m2": 1.03, "asymmetry": 0.4}, "C3": {"Vzz_1e21_V_per_m2": -4.44, "asymmetry": 0.09}, "C4": {"Vzz_1e21_V_per_m2": -2.41, "asymmetry": 0.59}, "C5": {"Vzz_1e21_V_per_m2": -3.75, "asymmetry": 0.09}, "C6": {"Vzz_1e21_V_per_m2": -0.9, "asymmetry": 0.75}, "C7": {"Vzz_1e21_V_per_m2": 1.59, "asymmetry": 0.33}, "C8": {"Vzz_1e21_V_per_m2": -4.33, "asymmetry": 0.79}, "C9": {"Vzz_1e21_V_per_m2": 0.94, "asymmetry": 0.92}, "C10": {"Vzz_1e21_V_per_m2": -1.16, "asymmetry": 0.46}, "C11": {"Vzz_1e21_V_per_m2": 2.83, "asymmetry": 0.32}, "C12": {"Vzz_1e21_V_per_m2": -0.64, "asymmetry": 0.6}, "C13": {"Vzz_1e21_V_per_m2": 1.59, "asymmetry": 0.23}, "C14": {"Vzz_1e21_V_per_m2": 4.93, "asymmetry": 0.26}, "C15": {"Vzz_1e21_V_per_m2": 1.88, "asymmetry": 0.22}, "C16": {"Vzz_1e21_V_per_m2": -4.38, "asymmetry": 0.82}, "H1": {"Vzz_1e21_V_per_m2": 2.66, "asymmetry": 0.03, "isotope": "2H", "quadrupole_coupling_size_MHz": 0.184, "highest_NQR_line_MHz": 0.139}, "H2": {"Vzz_1e21_V_per_m2": 2.71, "asymmetry": 0.04, "isotope": "2H", "quadrupole_coupling_size_MHz": 0.187, "highest_NQR_line_MHz": 0.142}, "H3": {"Vzz_1e21_V_per_m2": 2.91, "asymmetry": 0.09, "isotope": "2H", "quadrupole_coupling_size_MHz": 0.201, "highest_NQR_line_MHz": 0.155}, "H4": {"Vzz_1e21_V_per_m2": 3.13, "asymmetry": 0.18, "isotope": "2H", "quadrupole_coupling_size_MHz": 0.216, "highest_NQR_line_MHz": 0.172}, "H5": {"Vzz_1e21_V_per_m2": 2.75, "asymmetry": 0.02, "isotope": "2H", "quadrupole_coupling_size_MHz": 0.19, "highest_NQR_line_MHz": 0.143}, "H6": {"Vzz_1e21_V_per_m2": 2.7, "asymmetry": 0.03, "isotope": "2H", "quadrupole_coupling_size_MHz": 0.187, "highest_NQR_line_MHz": 0.142}, "H7": {"Vzz_1e21_V_per_m2": 3.33, "asymmetry": 0.15, "isotope": "2H", "quadrupole_coupling_size_MHz": 0.23, "highest_NQR_line_MHz": 0.181}, "H8": {"Vzz_1e21_V_per_m2": 2.63, "asymmetry": 0.01, "isotope": "2H", "quadrupole_coupling_size_MHz": 0.182, "highest_NQR_line_MHz": 0.137}, "H9": {"Vzz_1e21_V_per_m2": 2.83, "asymmetry": 0.08, "isotope": "2H", "quadrupole_coupling_size_MHz": 0.196, "highest_NQR_line_MHz": 0.151}, "H10": {"Vzz_1e21_V_per_m2": 2.66, "asymmetry": 0.02, "isotope": "2H", "quadrupole_coupling_size_MHz": 0.184, "highest_NQR_line_MHz": 0.139}, "H11": {"Vzz_1e21_V_per_m2": 2.78, "asymmetry": 0.03, "isotope": "2H", "quadrupole_coupling_size_MHz": 0.192, "highest_NQR_line_MHz": 0.146}, "H12": {"Vzz_1e21_V_per_m2": 2.83, "asymmetry": 0.09, "isotope": "2H", "quadrupole_coupling_size_MHz": 0.195, "highest_NQR_line_MHz": 0.151}, "O1": {"Vzz_1e21_V_per_m2": 15.9, "asymmetry": 0.4, "isotope": "17O", "quadrupole_coupling_size_MHz": 9.85, "highest_NQR_line_MHz": 2.87}, "O2": {"Vzz_1e21_V_per_m2": -16.7, "asymmetry": 0.09, "isotope": "17O", "quadrupole_coupling_size_MHz": 10.3, "highest_NQR_line_MHz": 3.1}, "N1": {"Vzz_1e21_V_per_m2": -7.36, "asymmetry": 0.42, "Vzz_axis": "at 84° to the line to its nearest atom, an H", "isotope": "14N", "quadrupole_coupling_size_MHz": 3.64, "highest_NQR_line_MHz": 3.11}, "N2": {"Vzz_1e21_V_per_m2": -6.57, "asymmetry": 0.67, "Vzz_axis": "towards a neighbouring C", "isotope": "14N", "quadrupole_coupling_size_MHz": 3.25, "highest_NQR_line_MHz": 2.98}, "F1": {"Vzz_1e21_V_per_m2": 27.5, "asymmetry": 0.18}, "F2": {"Vzz_1e21_V_per_m2": 27.5, "asymmetry": 0.18}}}, "structure": {"cell": {"a": 8.757, "b": 8.643, "c": 9.723, "alpha": 75.36, "beta": 72.44, "gamma": 75}, "sites": [["C", "2i", 0.0037, 0.1791, 0.364], ["C", "2i", 0.0511, 0.1547, 0.7708], ["C", "2i", 0.099, 0.9967, 0.72], ["C", "2i", 0.1471, 0.7202, 0.6073], ["C", "2i", 0.1675, 0.5871, 0.5426], ["C", "2i", 0.1836, 0.1816, 0.8292], ["C", "2i", 0.1951, 0.6065, 0.925], ["C", "2i", 0.2206, 0.4866, 0.0445], ["C", "2i", 0.2514, 0.9046, 0.6944], ["C", "2i", 0.2872, 0.7374, 0.6592], ["C", "2i", 0.3142, 0.6058, 0.7921], ["C", "2i", 0.3512, 0.1408, 0.7249], ["C", "2i", 0.3579, 0.3624, 0.039], ["C", "2i", 0.3873, 0.9716, 0.6946], ["C", "2i", 0.4546, 0.4843, 0.7815], ["C", "2i", 0.4719, 0.366, 0.9048], ["H", "2i", 0.0273, 0.2534, 0.679], ["H", "2i", 0.0661, 0.8432, 0.1465], ["H", "2i", 0.084, 0.699, 0.9363], ["H", "2i", 0.1458, 0.2937, 0.4215], ["H", "2i", 0.1587, 0.3081, 0.8424], ["H", "2i", 0.1828, 0.1039, 0.9377], ["H", "2i", 0.2455, 0.1125, 0.3641], ["H", "2i", 0.3552, 0.2249, 0.6187], ["H", "2i", 0.3775, 0.2718, 0.135], ["H", "2i", 0.4006, 0.7245, 0.5722], ["H", "2i", 0.4499, 0.1527, 0.7656], ["H", "2i", 0.4487, 0.5163, 0.319], ["O", "2i", 0.0305, 0.0484, 0.2983], ["O", "2i", 0.4717, 0.1069, 0.3357], ["N", "2i", 0.1378, 0.1899, 0.3948], ["N", "2i", 0.1893, 0.4745, 0.489], ["F", "2i", 0.1072, 0.4916, 0.1735], ["F", "2i", 0.3915, 0.752, 0.1057]], "relaxed_in": "r²SCAN+rVV10", "starting_structure": "a measured one from the Crystallography Open Database"}, "ground_state": {"method": "r²SCAN+rVV10", "program": "dft", "energy_above_hull_meV_per_atom": 307, "magnetic_order": "none"}, "notes_on_the_results": {"notes": ["By Löwdin's projections, N1's p orbital along the axis of Vzz holds 1.65 electrons, and the two across it 1.29 each on average; N2's p orbital along the axis of Vzz holds 1.47 electrons, and the two across it 1.16 each on average. These counts move charge from anions to cations, so they compare only between sites with like neighbours, and to about 0.03 electron. In our tests such counts followed large changes of a gradient, but not always those of about 10%.", "Where the asymmetry is near 1, Vzz's sign and axis say little.", "The remaining notes are on the crystal's structure and ground state.", "Its volume ends 7% smaller than in the measured structure from which it began. The calculation leaves out thermal and zero-point expansion."]}, "run_times": {"this_property": ["r²SCAN+rVV10 single point with electric field gradients (68 atoms, 72 k-points): 38 s on 16 vCPUs (Intel Xeon).", "r²SCAN+rVV10 single point (68 atoms, 72 k-points): 64 s on 16 vCPUs (Intel Xeon).", "Together these used 27 vCPU-minutes."]}}